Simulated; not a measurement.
{"formula": "Nb2Fe5GeB2", "space_group": "P4/mbm", "property": "orbital make-up of the electronic states", "method": {"name": "r²SCAN, with Löwdin's projections of the states", "program": "our DFT code", "known_error": "In our tests on 61 crystals, our DFT code and VASP agreed within 0.05 eV on a centre and 1 point on a share nine times in ten, but another choice of orbitals often changes a share by 10 to 60% of itself, and typically moves a centre by 0.1 eV, or by 0.3 for an early metal's d and 0.7 for a metal's p."}, "notes": ["Our DFT code projects the states on free atoms' orbitals, made orthogonal by Löwdin's method, and our own script averages over energy, so counts and shares are approximate.", "A shell's centre is the mean energy of the middle 80% of its filled states, over all its element's atoms, and its marks are the means around their 10% and 90% points. Its count includes its share of the bonds, so a formally empty shell has one too.", "Energies are from the Fermi level, and states are counted down to −12 eV, or −17 for Nb 4d, Ge 4s, Ge 4p and B 2p. A shell may have gaps between its marks, so its centre is a mean and needn't be a level. Weight in a distant band can pull a mark far out, and the centre too.", "Densities of states are of both spins, and are converged to about 5%, except beside narrow peaks and in dips. Those at the Fermi level are averaged over about 0.1 eV, so beside a steep edge they take in its tail.", "The rest of the states lies in shells that aren't named, such as most elements' outer s, or in no orbital, as between the atoms. Most metals' empty p shells aren't projected on, so their neighbours' counts and shares take in part of that weight.", "The remaining notes are on the crystal's structure and ground state.", "r²SCAN puts the magnetic metals Cr, Fe and Co too low in energy beside many of their compounds, so one that has been made can seem unstable, most of all where that element is among its competing phases.", "r²SCAN can give a metal moments that are too large, or that the real one lacks, and can choose the wrong order."], "caution": "The crystal's structure or ground state is in some doubt; see the notes after the results.", "structure": {"cell": {"a": 8.597, "c": 2.991}, "sites": [["Nb", "4g", 0.1762, 0.6762, 0], ["Fe", "2c", 0, 0.5, 0.5], ["Fe", "8j", 0.0666, 0.2181, 0.5], ["Ge", "2a", 0, 0, 0], ["B", "4g", 0.38, 0.88, 0]], "relaxed_in": "r²SCAN", "starting_structure": "a calculated one from the Alexandria database"}, "values": {"filled_shells": {"Nb 4d": {"electrons_per_atom": 4.2, "centre_eV": -3.01, "lower_mark_eV": -6.3, "upper_mark_eV": -0.9}, "Fe 3d": {"electrons_per_atom": 6.9, "centre_eV": -2.2, "lower_mark_eV": -4.5, "upper_mark_eV": -0.6}, "Ge 4s": {"electrons_per_atom": 1.4, "centre_eV": -9.91, "lower_mark_eV": -11.8, "upper_mark_eV": -5.5}, "Ge 4p": {"electrons_per_atom": 3.0, "centre_eV": -4.39, "lower_mark_eV": -7.3, "upper_mark_eV": -1.8}, "B 2p": {"electrons_per_atom": 2.7, "centre_eV": -4.21, "lower_mark_eV": -6.5, "upper_mark_eV": -1.8}}, "states_at_the_fermi_level_per_eV_per_atom": 0.42, "mean_states_per_eV_per_atom_in_ranges_from_the_fermi_level": {"−1.5 to 0 eV": 1.0, "−0.3 to 0 eV": 0.59, "0 to 0.3 eV": 0.39, "0 to 1.5 eV": 0.57}, "shares_at_the_fermi_level_percent": {"Fe 3d": 72, "Nb 4d": 16, "B 2p": 4, "Ge 4p": 1, "the rest": 7}, "states_at_the_fermi_level_per_eV_per_atom_of_its_element": {"Nb 4d": 0.33, "Fe 3d": 0.6, "Ge 4s": 0.008, "Ge 4p": 0.05, "B 2p": 0.073}}, "ground_state": {"method": "r²SCAN", "program": "our DFT code", "energy_above_hull_meV_per_atom": 155, "magnetic_order": "ferrimagnetic", "kind_of_order_is_decided_in_this_method": false}, "notes_on_the_results": {"notes": ["Within 1.5 eV of the Fermi level the density of states, per eV and atom and averaged over about 0.1 eV, is highest (1.35) at −0.80 eV. It stays above half of that from −2.73 to −0.23 eV, which reaches beyond those 1.5 eV. Within 1.5 eV of the Fermi level it is lowest (0.38) at +0.30 eV.", "The remaining notes are on the crystal's structure and ground state.", "The magnetic order is undecided, since the lowest states are too close to rank with confidence.", "In its magnetic order, a distortion strains the crystal by up to 0.3%, which is averaged out in the structure that is given."]}, "run_times": {"this_property": ["Our DFT code, r²SCAN single point with density of states (20 atoms, 192 k-points, 1,408-point k-mesh for the density of states, spin-polarised): 2.6 min on 16 vCPUs (AMD EPYC)."]}}